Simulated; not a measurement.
{"formula": "HfSnO4", "space_group": "I-4m2", "property": "refractive index and optical absorption", "method": {"name": "r²SCAN by independent particles, moved to HSE06's gap, without excitons, local fields, phonons or spin–orbit coupling", "program": "dft", "known_error": "In our tests on 54 crystals with direct gaps over 1.2 eV, it missed the refractive index measured below the gap by 3% on average, while Abbe numbers were about a quarter too high, and absorption near the edge was often only half the measured."}, "notes": ["The remaining notes are on the crystal's structure and ground state.", "The gap in r²SCAN is typically 20 to 30% too narrow, by our tests."], "values": {"refractive_index_at_long_wavelengths": 1.89, "electronic_permittivity": 3.57, "refractive_index_at_589_nm": 1.92, "refractive_index_at_589_nm_by_polarisation": {"across c": 1.91, "along c": 1.93}, "birefringence_at_long_wavelengths": 0.019, "birefringence_at_589_nm": 0.019, "abbe_number": 42, "onset_of_direct_absorption_at_1_per_μm_eV": 5.43, "onset_above_band_gap_eV": 0.56, "onset_of_direct_absorption_at_10_per_μm_eV": 5.97, "direct_absorption_at_589_nm_per_μm": 0, "efficiency_of_an_ideal_solar_cell_0.5_μm_thick_by_direct_absorption_percent": 0.0}, "structure": {"cell": {"a": 3.962, "c": 10.615}, "sites": [["Hf", "2a", 0, 0, 0], ["Sn", "2c", 0, 0.5, 0.25], ["O", "4e", 0, 0, 0.202], ["O", "4f", 0, 0.5, 0.0521]], "relaxed_in": "r²SCAN", "starting_structure": "a calculated one from the Alexandria database"}, "ground_state": {"method": "r²SCAN", "program": "dft", "energy_above_hull_meV_per_atom": 75, "magnetic_order": "none"}, "notes_on_the_results": {"notes": ["Every transition is moved up by 1.09 eV, which makes the least direct gap 5.22 eV, as in HSE06. The band gap in HSE06 is 4.88 eV, and without phonons nothing is absorbed between the two.", "The transition across r²SCAN's least direct gap, at Γ, is weak: its Kane energy 2|p|²/m is 0.24 eV, as a mean over polarisations (0.36 across c and 0.00 along c). That is summed over the 2 transitions within about 0.03 eV of the lowest. The first transition at that point whose mean Kane energy is 1 eV or more lies 0.22 eV higher.", "The polarisations' onsets lie close together: their spread, from where one reaches 1 per μm to where all do, is 0.05 eV.", "Up to 12 eV, the mean ε₂, smoothed, has peaks of 4.9 at 7.1 eV, 3.8 at 7.8 eV and 4.8 at 10.5 eV.", "The onsets share the error of HSE06's gap. In our tests on crystals other than halides to which it gave 4 to 6 eV, HSE06 missed 14 measured band gaps by 0.4 eV on average, nearly always too narrow, and 28 edges of absorption by as much, either way.", "The remaining notes are on the crystal's structure and ground state.", "Another structure of this formula, one from Alexandria in space group I4_1md, lies 26 meV per atom below the crystal."]}, "run_times": {"this_property": ["HSE06 single point with band energies (6 atoms, 75 k-points, bands at 4 k-points): 12 s on 16 vCPUs (AMD EPYC).", "r²SCAN single point with independent-particle optics, 2 runs (6 atoms, 200 k-points): 7 s (1 k-point for the optics, 17 empty bands) and 62 s (24 empty bands) on 4 vCPUs (AMD EPYC).", "Together these used 7.8 vCPU-minutes."]}}